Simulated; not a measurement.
{"formula": "RbAu3Se2", "space_group": "P-3m1", "property": "electronic permittivity and Born charges", "method": {"name": "HSE06 perturbation theory, with the ions held, on the structure from r²SCAN+rVV10", "program": "dft", "known_error": "In our tests of HSE06 on 19 crystals without moments, the electronic permittivity was typically 2% from the measured one, and at worst 35% too low."}, "notes": ["The indices and the reflectance, at normal incidence, hold well below the gap and above the vibrations, and the polarisability is by Clausius and Mossotti's relation. A single permittivity is a mean over directions, and the single index and the reflectance follow from the mean electronic permittivity. The principal indices are listed lowest first, and the birefringence is their spread.", "Tensors have x along a and y in the plane of a and b, and a Born tensor is that of the atom at its site's listed position, with a row for each direction of the field.", "The structure's stability wasn't tested in HSE06.", "The values leave out spin–orbit coupling.", "The remaining notes are on the crystal's structure and ground state.", "The gap in r²SCAN+rVV10 is typically 20 to 30% too narrow, by our tests.", "With spin–orbit coupling a gap in r²SCAN+rVV10 is usually too narrow, so it needn't be nearer the real one than the gap without."], "values": {"electronic_permittivity": 6.08, "refractive_index": 2.47, "principal_refractive_indices": [2.263, 2.561, 2.561], "birefringence": 0.298, "reflectance_below_the_gap": 0.179, "electronic_polarisability_Å3_per_formula_unit": 25.1, "electronic_permittivity_tensor": [[6.56, 0, 0], [0, 6.56, 0], [0, 0, 5.12]], "born_charges_e": [{"site": "Rb", "mean": 1.41, "tensor": [[1.47, 0, 0], [0, 1.47, 0], [0, 0, 1.29]]}, {"site": "Au", "mean": 0.3, "tensor": [[-0.37, 0, 0], [0, 0.95, 0.91], [0, 0.38, 0.33]]}, {"site": "Se", "mean": -1.16, "tensor": [[-1.17, 0, 0], [0, -1.17, 0], [0, 0, -1.14]]}]}, "structure": {"cell": {"a": 6.076, "c": 5.223}, "sites": [["Rb", "1a", 0, 0, 0], ["Au", "3f", 0.5, 0, 0.5], ["Se", "2d", "1/3", "2/3", 0.1691]], "relaxed_in": "r²SCAN+rVV10", "starting_structure": "a measured one from the Crystallography Open Database"}, "ground_state": {"method": "r²SCAN+rVV10", "program": "dft", "energy_above_hull_meV_per_atom": 24, "magnetic_order": "none"}, "run_times": {"this_property": ["HSE06 single point (6 atoms, 36 k-points): 16 s on 16 vCPUs (Intel Xeon).", "HSE06 DFPT permittivity and Born charges with their ground state (6 atoms, 36 k-points, 6×6×6 k-mesh for the field's response in a reduced basis, 8×8×8 k-mesh for the sum of the electric susceptibility, 12-point k-mesh for the exact exchange in that response): 11 min on 16 vCPUs (Intel Xeon).", "Together these used 3.0 vCPU-hours."]}}